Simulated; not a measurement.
{"formula": "MnMo2S4", "space_group": "C2/m", "property": "relaxed structure and formation energy", "method": {"name": "r²SCAN", "program": "dft", "known_error": "On compounds other than oxides and halides in our tests, it missed measured formation enthalpies by 0.06 eV per atom and volumes by 1.6% on average. Its competing phases and elements may have used any of our builds. Put on one zero, their energies agreed within 0.13 meV per atom in nine of ten, but about one magnetic run in fifty ended in another state."}, "notes": ["A learned potential took the relaxation's first steps, and DFT finished it. No distortion of lower symmetry was looked for, except any that an order of spins or orbitals brings, so the crystal may be unstable against one.", "The hull is built from a list of measured and predicted phases of these elements, in the same method. Most of those were relaxed by a learned potential and then loosely by DFT, which in a few left the potential's cell as it was.", "In our tests the cohesive energies of 22 transition metals missed by 0.4 eV per atom on average, and a compound carries its elements' errors in proportion.", "A label such as S1 counts that element's sites, in the structure's order.", "Its gap is called direct or indirect in the zone of the magnetic cell, which is 4 times as large as the crystal's primitive cell and folds its bands.", "r²SCAN can choose the wrong magnetic order, or give one to a crystal that really has none."], "caution": "Some of these results are doubtful; see the notes after them.", "values": {"formation_energy_eV_per_atom": -0.908, "energy_above_hull_meV_per_atom": 40, "cohesive_energy_eV_per_atom": 4.67, "band_gap_eV": 0.33, "gap_is_direct": false, "least_direct_gap_eV": 0.34, "density_g_per_cm3": 5.2, "volume_Å3_per_atom": 17.11, "magnetic_order": "antiferromagnetic", "kind_of_order_is_decided_in_this_method": true, "net_moment_μB_per_formula_unit": 0.0, "dimensions_of_bonding": 3, "is_polar": false, "nearest_neighbours_Å": {"Mo–S": 2.37, "Mn–S": 2.52}, "neighbours": {"Mn": "6 S (2 at 2.52 and 4 at 2.54 Å) and 2 Mo at 3.17 Å [MnS₆ octahedron, angles 81 to 99°]", "Mo": "6 S at 2.37 to 2.60 Å, 2 Mo at 2.82 Å and 1 Mn at 3.17 Å [MoS₆ octahedron, angles 78 to 107°]", "S1": "3 Mo (1 at 2.37 and 2 at 2.40 Å) and 1 Mn at 2.52 Å", "S2": "2 Mn at 2.54 Å and 3 Mo (2 at 2.55 and 1 at 2.60 Å)"}, "shortest_distances_of_other_pairs_Å": {"Mn–Mn": 3.31}, "lowest_mixture_of_other_formulas": [{"formula": "MoS2", "space_group": "P6_3/mmc", "share_of_atoms": 0.643, "formation_energy_eV_per_atom": -0.977, "structure_is_from": "the Materials Project"}, {"formula": "MnS", "space_group": "F-43m", "share_of_atoms": 0.286, "formation_energy_eV_per_atom": -1.12, "structure_is_from": "the Materials Project"}, {"formula": "Mo", "share_of_atoms": 0.071}], "energy_above_that_mixture_meV_per_atom": 40}, "structure": {"cell": {"a": 13.276, "b": 3.305, "c": 5.936, "beta": 113.15}, "sites": [["Mn", "2a", 0, 0, 0], ["Mo", "4i", 0.2565, 0, 0.3135], ["S", "4i", 0.1127, 0, 0.4541], ["S", "4i", 0.3574, 0, 0.0163]], "relaxed_in": "r²SCAN", "before_relaxation": {"source": "a guess, made by putting other elements into another crystal's structure, and relaxing or resizing it with learned potentials", "space_group": "C2/m", "cell": {"a": 13.263, "b": 3.332, "c": 5.862, "beta": 112.41}, "sites": [["Mn", "2a", 0, 0, 0], ["Mo", "4i", 0.2581, 0, 0.3196], ["S", "4i", 0.1123, 0, 0.4562], ["S", "4i", 0.356, 0, 0.0115]]}}, "notes_on_the_results": {"notes": ["Through its 6 S, Mn shares faces with 2 Mo, edges with 2 Mn, and corners with 12 Mo. Through its 6 S, Mo shares a face with 1 Mn, edges with 6 Mo, and corners with 6 Mn.", "The formation energy is relative to antiferromagnetic δ-Mn (lower in r²SCAN than its usual form), bcc Mo and orthorhombic S₈.", "The MnS in the mixture lies 45 meV per atom below its usual form, which is in space group Fm-3m (COD 9008675).", "Learned potentials relaxed some other structures of this formula and put them higher, and DFT didn't calculate them. The nearest is in space group Fd-3m, and is estimated to lie about 170 meV per atom higher.", "The relaxed crystal is itself among the listed phases, one built by analogy with a form of CrMo₂S₄.", "In its magnetic order, a distortion strains the crystal by up to 0.3% and shifts atoms by up to 0.01 Å, which is averaged out in the structure that is given.", "Without a U, the gap in r²SCAN of a compound with moments on an open d shell can be several times too narrow."]}, "run_times": {"relaxation_and_ground_state": ["The learned potential PET-OMat, first guess at the structure, which DFT may not use (7 atoms): 11 s on 4 vCPUs (AMD EPYC).", "r²SCAN single point (7 atoms, 80 k-points, spin-polarised): 11 s on 4 vCPUs (AMD EPYC).", "r²SCAN single point, 14 runs (spin-polarised): from 8 s (7 atoms, 384 k-points, light settings) to 38 s (28 atoms, 144 k-points, light settings) on 16 vCPUs (AMD EPYC), summing to 4.0 min.", "r²SCAN relaxation, 4 runs (spin-polarised): from 15 s (14 atoms, 80 k-points, 6 steps) to 38 s (28 atoms, 48 k-points, 7 steps) on 16 vCPUs (AMD EPYC), summing to 99 s.", "r²SCAN single point, 4 runs (spin-polarised): from 20 s (14 atoms, 288 k-points) to 67 s (28 atoms, 144 k-points) on 16 vCPUs (AMD EPYC), summing to 2.4 min.", "r²SCAN single point with band energies, 4 runs (28 atoms, 144 k-points, spin-polarised): from 42 s (bands at 15 k-points) to 79 s (bands at 171 k-points) on 16 vCPUs (AMD EPYC), summing to 4.2 min.", "Together these used 3.3 vCPU-hours."]}}